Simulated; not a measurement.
{"formula": "SiC", "space_group": "F-43m", "property": "relaxed structure and ground state", "method": {"name": "RPBE", "program": "dft", "in_general": "The crystal is relaxed with density functional theory in a plane-wave PAW code, using RPBE, a GGA functional, with spin. DFT starts from a learned potential's guess (PET-MAD or PET-OMat) where that lies near the starting structure, and from the starting structure too where the guess goes far. A few collinear magnetic orders are tried wherever a moment survives, and the relaxation keeps the starting symmetry unless such an order lowers it. All this is at 0 K, for perfectly ordered crystals, without zero-point energy, spin–orbit coupling, a Hubbard U or long-range dispersion forces."}, "values": {"volume_Å3_per_atom": 10.66, "density_g_per_cm3": 3.12, "formation_energy_eV_per_atom": -0.161, "band_gap_eV": 1.4, "least_direct_gap_eV": 4.53, "magnetic_order": "none"}, "structure": {"cell": {"a": 4.402}, "sites": [["Si", "4a", 0, 0, 0], ["C", "4c", 0.25, 0.25, 0.25]], "relaxed_in": "RPBE", "starting_structure": "a measured one from the Crystallography Open Database", "before_relaxation": {"space_group": "F-43m", "cell": {"a": 4.358}, "sites": [["Si", "4a", 0, 0, 0], ["C", "4c", 0.25, 0.25, 0.25]]}}, "measured": ["Measured at an unlisted temperature: a = 4.358 Å (Burdick and Owen, Journal of the American Chemical Society, 1918; COD 1011031). Cells that old were often given in kX units, and so may be 0.2% too short. The relaxed volume is 3.1% larger."], "notes_on_the_results": {"notes": ["Relaxed SiC: space group F-43m, 2 atoms in the primitive cell, 10.66 Å³ per atom, 3.12 g/cm³", "Neighbours: Si has 4 C at 1.91 Å [SiC₄ tetrahedron]. C has 4 Si at 1.91 Å. The shortest Si–Si distance is 3.11 Å.", "Formation energy: −0.161 eV per atom, from Si (space group Fd-3m) and graphite (space group P6_3/mmc).", "Magnetism: no moments survive from a start with parallel spins.", "Band gap (RPBE): 1.40 eV, indirect, from Γ to X. The least direct gap is 4.53 eV, at X."]}, "run_times": {"this_calculation": ["RPBE single point, 2 runs (2 atoms): 1 s (432 k-points, spin-polarised) and 2 s (12×12×12 k-mesh) on 4 vCPUs (Intel Xeon).", "RPBE relaxation (2 atoms, 432 k-points, 5 steps): 1 s on 4 vCPUs (Intel Xeon).", "RPBE single point with band energies, 4 runs (2 atoms, 432 k-points): from 1 s (bands at 96 k-points) to 1 s (bands at 4 k-points) on 4 vCPUs (Intel Xeon), summing to 4 s.", "Together these used 32 vCPU-seconds."]}}